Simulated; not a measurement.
{"formula": "EuMg5Bi2Sb2", "space_group": "P-3m1", "property": "plasma frequency and Fermi velocity", "method": {"name": "r²SCAN+rVV10", "program": "The DFT code and BoltzTraP2 26.3.1", "known_error": "In our tests on 28 metals, its plasma frequencies missed the measured ones by 13% in the median and were mostly too high, most of all in the magnets Fe and FeSn, at 1.7 and 2.6 times the measured."}, "notes": ["BoltzTraP2 interpolated the bands from 216 irreducible k-points. The sums over the Fermi surface are at 300 K, without spin–orbit coupling. The plasma frequency is Drude's, unscreened. All electrons are taken to have one mean free path λ, which isn't calculated. Correlations that make electrons heavier are left out.", "These are the figures of the magnetic order that is given, and can change much with that order.", "The remaining notes are on the crystal's structure and ground state.", "r²SCAN can make the volume of a compound of divalent Eu 5% too small."], "caution": "Some of these results are doubtful; see the notes after them.", "values": {"plasma_frequency_eV": 0.37, "rms_fermi_velocity_1e5_m_per_s": 1.84, "resistivity_times_mean_free_path_1e-16_ohm_m2": 859, "lowest_plasma_frequency_eV": 0.22, "highest_plasma_frequency_eV": 0.42, "resistivity_times_mean_free_path_along_best_axis_1e-16_ohm_m2": 654, "resistivity_times_mean_free_path_along_worst_axis_1e-16_ohm_m2": null, "spin_polarisation_of_current_percent": 99}, "structure": {"cell": {"a": 4.664, "c": 15.036}, "sites": [["Eu", "1a", 0, 0, 0], ["Mg", "1b", 0, 0, 0.5], ["Mg", "2d", "1/3", "2/3", 0.1907], ["Mg", "2d", "1/3", "2/3", 0.6795], ["Bi", "2d", "1/3", "2/3", 0.3907], ["Sb", "2d", "1/3", "2/3", 0.8718]], "relaxed_in": "r²SCAN+rVV10", "starting_structure": "a calculated one, made by putting other elements into a structure from the Materials Project or the Crystallography Open Database and relaxing it with the learned potential PET-OMat"}, "ground_state": {"method": "r²SCAN+rVV10", "program": "dft", "energy_above_hull_meV_per_atom": 0, "magnetic_order": "ferromagnetic", "kind_of_order_is_decided_in_this_method": false}, "notes_on_the_results": {"notes": ["The plasma frequency is 0.42 eV in the ab plane and 0.22 along c, with a root mean square of 0.37.", "The resistivity times λ is 654 × 10⁻¹⁶ Ω m² in the ab plane and 2300 along c, with a harmonic mean of 859. A product of over 999 isn't given as a value, since it is only rough, and the k-mesh's noise can make it far too low.", "The mean plasma frequency is 0.36 eV for the majority spin and 0.03 eV for the minority spin, which add in squares. In these sums the two spins have 0.04 and 0.00 states per eV and atom. With one relaxation time, the current's spin polarisation is 99%, in favour of the majority spin.", "r²SCAN+rVV10 puts europium's filled 4f states too high, so the real crystal may be a semiconductor, with no Fermi surface.", "In this method it has few carriers, whose number rests on a slight overlap of the bands, so these figures are only rough.", "The remaining notes are on the crystal's structure and ground state.", "The magnetic order is undecided, since the lowest states are too close to rank with confidence.", "r²SCAN puts europium's filled 4f states too high, which often closes a gap, and then makes its magnetic order unreliable. In that functional the crystal's electrons nearly fill whole bands, so the real one may well be a semiconductor.", "Spin–orbit coupling takes the ground state's density of states at the Fermi level from 0.06 to 0.20 per eV per atom.", "r²SCAN+rVV10 can choose the wrong magnetic order in a metal."]}, "run_times": {"this_property": ["r²SCAN+rVV10 single point with band energies, 5 runs (10 atoms, 432 k-points, spin-polarised): from 18 s (bands at 36 k-points) to 39 s (bands at 320 k-points) on 16 vCPUs, summing to 2.0 min.", "BoltzTraP2, band interpolation and Boltzmann transport, 3 runs (10 atoms, 11 bands): from 5 s (36 irreducible k-points) to 6 s (99 irreducible k-points) on 4 vCPUs (AMD EPYC), summing to 16 s.", "Together these used 33 vCPU-minutes."]}}